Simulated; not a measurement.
{"formula": "Sc3Mg3In2", "space_group": "Pmmm", "property": "plasma frequency and Fermi velocity", "method": {"name": "r²SCAN", "program": "The DFT code and BoltzTraP2 26.3.1", "known_error": "In our tests on 28 metals, its plasma frequencies missed the measured ones by 13% in the median and were mostly too high, most of all in the magnets Fe and FeSn, at 1.7 and 2.6 times the measured."}, "notes": ["BoltzTraP2 interpolated the bands from 504 irreducible k-points. The sums over the Fermi surface are at 300 K, without spin–orbit coupling. The plasma frequency is Drude's, unscreened. All electrons are taken to have one mean free path λ, which isn't calculated. Correlations that make electrons heavier are left out.", "These are the figures of the magnetic order that is given, and can change much with that order."], "caution": "The crystal's structure or ground state is in some doubt; see the notes after the results.", "structure": {"cell": {"a": 4.566, "b": 4.656, "c": 8.382}, "sites": [["Sc", "1a", 0, 0, 0], ["Sc", "1c", 0, 0, 0.5], ["Sc", "1f", 0.5, 0.5, 0], ["Mg", "1h", 0.5, 0.5, 0.5], ["Mg", "2r", 0, 0.5, 0.2544], ["In", "2s", 0.5, 0, 0.2507]], "relaxed_in": "r²SCAN", "starting_structure": "a calculated one from the Alexandria database"}, "values": {"plasma_frequency_eV": 3.64, "rms_fermi_velocity_1e5_m_per_s": 4.22, "resistivity_times_mean_free_path_1e-16_ohm_m2": 17.3, "lowest_plasma_frequency_eV": 3.32, "highest_plasma_frequency_eV": 3.91, "resistivity_times_mean_free_path_along_best_axis_1e-16_ohm_m2": 14.4, "resistivity_times_mean_free_path_along_worst_axis_1e-16_ohm_m2": 20.8, "spin_polarisation_of_current_percent": -13}, "ground_state": {"method": "r²SCAN", "program": "dft", "energy_above_hull_meV_per_atom": 26, "magnetic_order": "ferromagnetic", "kind_of_order_is_decided_in_this_method": false}, "notes_on_the_results": {"notes": ["The plasma frequency is 3.91 eV along c, 3.65 along a and 3.32 along b, with a root mean square of 3.64.", "The resistivity times λ is 14.4 × 10⁻¹⁶ Ω m² along c, 17.7 along a and 20.8 along b, with a harmonic mean of 17.3.", "The mean plasma frequency is 2.40 eV for the majority spin and 2.73 eV for the minority spin, which add in squares. In these sums the two spins have 0.40 and 0.23 states per eV and atom, with root-mean-square velocities of 3.50 and 5.25 × 10⁵ m/s. With one relaxation time, the current's spin polarisation is 13%, in favour of the minority spin.", "The remaining notes are on the crystal's structure and ground state.", "The magnetic order is undecided, since the lowest states are too close to rank with confidence. DFT often gives a metal weak moments that the real one lacks, so this one's may not be real."]}, "run_times": {"this_property": ["r²SCAN single point with band energies, 5 runs (8 atoms, 512 k-points, spin-polarised): from 16 s (bands at 80 k-points) to 27 s (bands at 320 k-points) on 16 vCPUs (AMD EPYC), summing to 1.8 min.", "BoltzTraP2, band interpolation and Boltzmann transport, 3 runs (8 atoms, 15 bands): from 7 s (80 irreducible k-points) to 10 s (504 irreducible k-points) on 4 vCPUs (AMD EPYC), summing to 26 s.", "Together these used 30 vCPU-minutes."]}}